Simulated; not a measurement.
{"formula": "BaCuInSe3", "space_group": "Cmcm", "property": "relaxed structure and formation energy", "method": {"name": "r²SCAN+rVV10", "program": "dft"}, "notes": ["A learned potential took the relaxation's first steps, and DFT finished it. No distortion of lower symmetry was looked for, except any that an order of spins or orbitals brings, so the crystal may be unstable against one.", "The hull is built from a list of measured and predicted phases of these elements, in the same method. Most of those were relaxed by a learned potential and then loosely by DFT, which in a few left the potential's cell as it was.", "In our tests the cohesive energies of 22 transition metals missed by 0.4 eV per atom on average, and a compound carries its elements' errors in proportion.", "A label such as Se1 counts that element's sites, in the structure's order.", "The formation energy is relative to bcc Ba, fcc Cu, fcc In and trigonal Se.", "Our list of phases has no other structure of this formula, so none was compared.", "r²SCAN+rVV10 puts Cu's and Ag's filled d levels too high, so such a compound's gap is typically 0.6 to 1.1 eV too narrow, and can close."], "caution": "Some of these results are doubtful; see the notes after them.", "values": {"formation_energy_eV_per_atom": -1.129, "energy_above_hull_meV_per_atom": 48, "cohesive_energy_eV_per_atom": 3.98, "band_gap_eV": 0.26, "gap_is_direct": true, "least_direct_gap_eV": 0.26, "density_g_per_cm3": 6.23, "volume_Å3_per_atom": 24.54, "magnetic_order": "none", "dimensions_of_bonding": 3, "is_polar": false, "nearest_neighbours_Å": {"Cu–Se": 2.46, "In–Se": 2.78, "Ba–Se": 3.25}, "neighbours": {"Ba": "8 Se (2 at 3.25, 4 at 3.35 and 2 at 3.55 Å) and 2 Cu at 3.51 Å [1 more Se at 4.22 Å]", "Cu": "4 Se (2 at 2.46 and 2 at 2.48 Å) [CuSe₄ tetrahedron, angles 106 to 119°]", "In": "6 Se (2 at 2.78 and 4 at 2.79 Å) [InSe₆ octahedron, angles 85 to 95°]", "Se1": "2 Cu at 2.48 Å (112° apart), 2 In at 2.78 Å and 2 Ba at 3.25 Å", "Se2": "1 Cu at 2.46 Å, 2 In at 2.79 Å and 3 Ba (2 at 3.35 and 1 at 3.55 Å)"}, "shortest_distances_of_other_pairs_Å": {"Cu–In": 3.41}, "lowest_mixture_of_other_formulas": [{"formula": "Ba2In2Se5", "space_group": "Pbca", "share_of_atoms": 0.75, "formation_energy_eV_per_atom": -1.519, "structure_is_from": "the Materials Project"}, {"formula": "Cu3Se2", "space_group": "P-42_1m", "share_of_atoms": 0.208, "formation_energy_eV_per_atom": -0.182, "structure_is_from": "the Materials Project"}, {"formula": "Cu", "share_of_atoms": 0.042}], "energy_above_that_mixture_meV_per_atom": 48}, "structure": {"cell": {"a": 4.119, "b": 13.464, "c": 10.62}, "sites": [["Ba", "4c", 0, 0.2519, 0.25], ["Cu", "4c", 0, 0.541, 0.25], ["In", "4a", 0, 0, 0], ["Se", "4c", 0, 0.9384, 0.25], ["Se", "8f", 0, 0.3663, 0.5507]], "relaxed_in": "r²SCAN+rVV10", "before_relaxation": {"source": "a calculated one from the Open Quantum Materials Database", "space_group": "Cmcm", "cell": {"a": 4.164, "b": 13.673, "c": 10.773}, "sites": [["Ba", "4c", 0, 0.2504, 0.25], ["Cu", "4c", 0, 0.5383, 0.25], ["In", "4a", 0, 0, 0], ["Se", "4c", 0, 0.9364, 0.25], ["Se", "8f", 0, 0.3673, 0.5523]]}}, "notes_on_the_results": {"notes": ["With a gap as narrow as this crystal's, r²SCAN+rVV10 can put the wrong valley lowest, as it does in Ge.", "Through its 8 Se, Ba shares faces with 2 Ba, edges with 4 Ba, 3 Cu and 6 In, and corners with 4 Cu and 4 In. Through its 4 Se, Cu shares edges with 3 Ba and 4 In, and corners with 4 Ba and 2 Cu (Cu–Se–Cu 112°). Through its 6 Se, In shares edges with 6 Ba, 4 Cu and 2 In, and corners with 4 Ba and 2 In (In–Se–In 145°).", "No moments survive from a start with parallel spins.", "The band gap is direct, at Γ."], "on_the_method": {"known_error": "On compounds with a large volume per atom in our tests, it missed measured formation enthalpies by 0.06 eV per atom and volumes by 1.7% on average. Its competing phases and elements may have used any of our builds. Put on one zero, their energies agreed within 0.13 meV per atom in nine of ten, but about one magnetic run in fifty ended in another state."}}, "run_times": {"relaxation_and_ground_state": ["The learned potential PET-MAD, first guess at the structure, which DFT may not use (12 atoms): 12 s on 4 vCPUs (AMD EPYC).", "r²SCAN+rVV10 single point, 4 runs (12 atoms): from 10 s (48 k-points, light settings) to 23 s (48 k-points, spin-polarised) on 4 vCPUs (AMD EPYC), summing to 71 s.", "r²SCAN+rVV10 single point (12 atoms, 192 k-points): 10 s on 16 vCPUs (AMD EPYC).", "r²SCAN+rVV10 relaxation (12 atoms, 80 k-points, 5 steps): 14 s on 16 vCPUs (AMD EPYC).", "r²SCAN+rVV10 single point with band energies (12 atoms, 96 k-points, bands at 99 k-points): 10 s on 16 vCPUs (AMD EPYC).", "r²SCAN+rVV10 single point with band energies (12 atoms, 96 k-points, bands at 4 k-points): 20 s on 4 vCPUs (AMD EPYC).", "Together these used 16 vCPU-minutes."]}}